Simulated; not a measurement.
{"formula": "Pb2HgO2BrCl", "space_group": "Cm", "property": "band gap", "method": {"name": "HSE06, without phonons or spin–orbit coupling, but for the values that name the coupling", "program": "dft", "known_error": "In our tests on ten halides of Tl or Pb, HSE06 without spin–orbit coupling missed the measured gap by 0.3 eV on average, either way."}, "notes": ["The change that spin–orbit coupling makes to the gap is from HSE06 made self-consistent with it.", "In our tests on five halides of Tl or Pb, HSE06's gap with the coupling was 0.4 to 1.0 eV narrower than the measured one.", "Coordinates of k are in the reciprocal axes of the conventional cell."], "values": {"band_gap_eV": 3.25, "gap_type": "indirect", "valence_top_at": "zone-boundary point k = (1, 0, 0)", "conduction_bottom_at": "zone-boundary point k = (1, 0, −0.5)", "least_direct_gap_eV": 3.47, "least_direct_gap_at": "zone-boundary point k = (1, 0, −0.5)", "band_gap_with_spin_orbit_eV": 3.04, "least_direct_gap_with_spin_orbit_eV": 3.28}, "structure": {"cell": {"a": 11.898, "b": 3.964, "c": 8.2, "beta": 123.32}, "sites": [["Pb", "2a", 0, 0, 0], ["Pb", "2a", 0.3622, 0, 0.5315], ["Hg", "2a", 0.181, 0, 0.7627], ["O", "2a", 0.373, 0, 0.826], ["O", "2a", 0.9915, 0, 0.7067], ["Br", "2a", 0.7567, 0, 0.1095], ["Cl", "2a", 0.6302, 0, 0.4416]], "relaxed_in": "r²SCAN", "starting_structure": "a calculated one from the Open Quantum Materials Database"}, "ground_state": {"method": "r²SCAN", "program": "dft", "energy_above_hull_meV_per_atom": 2, "band_gap_eV": 2.63, "band_gap_with_spin_orbit_eV": 2.42, "magnetic_order": "none"}, "run_times": {"this_property": ["HSE06 single point with band energies (7 atoms, 72 k-points, bands at 4 k-points): 22 s on 16 vCPUs (Intel Xeon).", "HSE06 single point (7 atoms, 24 k-points): 14 s on 16 vCPUs (Intel Xeon).", "HSE06+SOC single point (7 atoms, 24 k-points): 26 s on 16 vCPUs (AMD EPYC).", "Together these used 17 vCPU-minutes."]}}